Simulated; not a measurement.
{"film": "amorphous Ga₂O₃", "defect": "an oxygen vacancy", "method": "Plane-wave PAW DFT in VASP 6.6.1, with the potentials In_d, Ga_d_GW, Zn, O and H, at 450 eV, in a periodic amorphous cell of about 72 metal atoms, made self-consistent at the one k-point (¼, ¼, ¼). Each run begins with a rough one in PBEsol, which in a charged cell gives a BRMIX warning, as it starts from neutral atoms. Every run is a single point at a structure that r²SCAN relaxed in our DFT code, in a cell that a learned potential had quenched. A defect's structure is a minimum from a search about one site. It needn't be the lowest there, nor its charge the stable one. The cell has one defect for about 100 O, and a uniform background cancels any charge. Its O are matched to the perfect film's by the least movement, which also names any vacant site, and a distance from the defect is from the nearest of that site and its H. r²SCAN and LAK are meta-GGAs, and HSE06 is a screened hybrid. A shift is a core electron's binding energy, as XPS sees it, less its element's mean in the perfect cell. An initial-state shift has no hole, and is that of the depth of r²SCAN's 1s level, for the metals too. A shift with the hole comes from the cost in total energy of taking an electron from one atom's O 1s, In 3d, Ga 2p or Zn 2p shell and out of the cell, while the valence electrons relax, without spin, and the atoms and the other core electrons are held. That cost less the 1s level's depth is set against its mean over eight O, or two atoms of that metal, drawn at random from the perfect cell, and the difference is added to the initial-state shift. A defect's cell is aligned with the perfect one on the levels of the half of the atoms that lie furthest from the defect. The atoms described are any hydroxyl's O, the nearest metal to any H on metal and, where electrons are trapped, the nearby metal or pair of metals whose spheres gain most s electrons in r²SCAN. Beside an H, those must also match the metals that hold the electrons in our DFT code. If that leaves no O or no metal, the most changed one is added, which is that within 4 Å whose 1s level the defect moves most, up or down. In, Ga and Zn count as bonded to O within 2.65, 2.35 and 2.5 Å, and to H within 2.45, 2.2 and 2.25, and H to O within 1.3.", "film's_making": "The film is modelled by 8 cubic, periodic and stoichiometric cells of 180 atoms, with no surface and no hydrogen of their own. A learned potential cooled each from a melt, at 10 K/ps from 1,900 to 700 K, at no pressure. r²SCAN relaxed the cells to zero pressure, though a cube keeps a shear stress of about 1 GPa, and aged them: it put a vacancy (neutral, and +2) or a proton at each O, or a hydride beside each metal atom, relaxed, undid that and relaxed again, and kept any form that was over 0.04 eV lower with no O–O or metal–metal bond. A wider search can still find lower ones. A sputtered or ALD film isn't made so, and its structure may differ.", "known_errors": "An initial-state shift can have the wrong sign beside a defect: in our first 450 or so defects, r²SCAN's hole added 0.4 to 1.0 eV at a hydroxyl, and took 0.3 to 1.0 eV from a metal with trapped electrons, 0.2 ± 0.1 from a hydride's metal and 0.1 ± 0.2 from an O beside a vacancy. Beside a charged defect that was alone, with no free carriers, the shifts would be roughly 0.2 eV higher for each positive charge and lower for each negative one, which can be 100% of them, and that isn't added. The few drawn atoms leave the zero of the shifts with a hole unsure by about 0.04 eV, or 8% of a shift of 0.5 eV. In five defects' cells, a cutoff of 600 eV or four k-points moved r²SCAN's shifts by at most 0.01 eV, or 2% of their mean size. Between gases, such shifts were within about 5% of those of PySCF with all electrons, though each metal had only two or three gases. No larger cell was tried, and no second code has repeated a film.", "lab_check": "Against hydroxyls' measured O 1s shifts in eight crystalline hydroxides and oxyhydroxides, r²SCAN's were 14% (0.16 eV) off on average, mostly too small, which passes our bar of 25%. LAK's and HSE06's were 12% off. In amorphous InGaZnO₄, ZnGa₂O₄ and ZnAl₂O₄, seven separations of O 1s from a metal's line, less the same in that metal's own oxide, were 92% (0.23 eV) off in r²SCAN, which misses that bar, though the sources themselves scatter by 0.1 to 0.3 eV. The shifts of metal–metal bonds in GaSe and InSe had the right sign and were 33% too small, but are too few for a test. No shift at a vacancy or a hydride was checked.", "series": "XPS shifts: oxygen vacancies in amorphous Ga₂O₃", "cell": {"name": "cell 4, site 93", "atoms_with_no_defect": "Ga72 O108", "side_Å": 12.82, "film's_density_g/cm³": 5.26}, "charge": "+2", "metals_about_the_vacant_site_in_the_perfect_film": "Ga3", "atoms_within_4_Å_of_the_defect_or_described_below,_by_their_numbers_in_this_cell,_xyz_in_Å": "the vacant site: 0.00 0.00 0.00; O 113: -0.90 1.31 0.66; Ga 1: 1.07 -1.05 -1.47; Ga 38: -1.55 0.97 -1.11; Ga 31: -0.88 0.18 2.12; O 99: -0.44 0.03 -2.33; O 172: 1.98 0.60 -1.30; O 105: -0.06 -2.35 -0.71; Ga 16: -1.70 -2.08 0.15; O 134: -2.49 -0.81 -0.85; O 135: -1.55 -1.49 1.86; O 125: 0.80 0.11 2.85; O 96: 2.53 -1.58 -0.26; Ga 7: 1.27 2.23 -1.68; O 176: -0.55 2.63 -1.53; Ga 33: 3.37 0.05 -0.03; Ga 41: -0.67 3.07 1.30; O 90: 2.90 1.32 1.29; O 131: -3.20 1.75 -1.27; O 141: 1.78 -1.50 -3.12; Ga 58: 2.76 0.12 2.85", "atoms": [{"line": "O 1s of atom 99", "is": "the most changed O within 4 Å", "neighbours_(and_how_many_O_each_metal_has)": "Ga at 1.85 Å (4 O), Ga at 1.89 Å (5 O), Ga at 2.04 Å (5 O)", "from_the_defect_Å": 2.37, "in_the_perfect_film": "Ga at 1.80 Å (4 O), Ga at 1.89 Å (6 O), Ga at 2.14 Å (6 O)", "moved_from_there_Å": 0.2, "initial-state_shift_in_r²SCAN_eV": 0.23, "of_which_the_change_from_the_perfect_film_eV": 0.95, "shift_with_the_hole_eV": {"r²SCAN": 0.22, "LAK": 0.23, "HSE06": 0.23}}, {"line": "Ga 2p of atom 1", "is": "the most changed metal within 4 Å", "neighbours": "O at 1.86, 1.89, 1.89, 1.97 and 2.04 Å; nearest metal Ga at 2.93 Å", "from_the_defect_Å": 2.09, "in_the_perfect_film": "O at 1.90, 1.90, 1.91, 1.99, 2.07 and 2.14 Å; nearest metal Ga at 2.93 Å", "moved_from_there_Å": 0.19, "initial-state_shift_in_r²SCAN_eV": 0.23, "of_which_the_change_from_the_perfect_film_eV": 0.67, "shift_with_the_hole_eV": {"r²SCAN": 0.29, "LAK": 0.26, "HSE06": 0.3}}], "other_atoms_within_4_Å": {"columns": "the atom (and its neighbours), its distance from the defect in Å, its initial-state shift in r²SCAN, and the change in that from the perfect film, in eV", "rows": ["O 113 (Ga3, was Ga4) 1.72 0.97 0.76", "Ga 38 (5 O, was 6 O) 2.14 0.15 0.66", "Ga 31 (4 O, was 5 O) 2.30 0.34 0.41", "O 172 (Ga3, was Ga4) 2.44 0.16 -0.25", "O 105 (Ga3) 2.46 0.68 0.65", "Ga 16 (4 O) 2.69 -0.03 0.42", "O 134 (Ga3) 2.75 0.20 0.48", "O 135 (Ga3) 2.84 0.37 0.46", "O 125 (Ga3) 2.96 0.40 0.15", "O 96 (Ga3) 2.99 -0.23 0.12", "Ga 7 (4 O) 3.07 0.03 -0.07", "O 176 (Ga3) 3.10 0.03 0.10", "Ga 33 (5 O, was 4 O) 3.37 -0.11 -0.13", "Ga 41 (4 O) 3.40 0.25 0.33", "O 90 (Ga3) 3.44 0.29 -0.09", "O 131 (Ga3) 3.86 -0.11 0.09", "O 141 (Ga3) 3.90 0.70 0.85", "Ga 58 (5 O) 3.97 0.51 -0.03"]}, "initial-state_shifts_in_r²SCAN_of_the_cell's_107_O": {"mean_change_from_the_perfect_film_of_the_12_within_4_Å_eV": 0.36, "greatest_eV": {"here": 0.97, "at_the_same_sites_in_the_perfect_film": 0.87}, "number_over_+0.8_eV": {"here": 3, "at_the_same_sites_in_the_perfect_film": 2}}, "rough_addition_to_the_shifts_beside_the_defect_if_it_were_alone,_with_no_background_or_free_carriers,_as_a_point_charge_in_the_film's_calculated_static_permittivity_eV": 0.47, "mean_seconds_for_one_hole_on_16_vCPUs,_with_the_last_two_starting_from_r²SCAN's_orbitals": {"the start in PBEsol": 258, "r²SCAN": 314, "LAK": 296, "HSE06": 2594}, "run_times": ["r²SCAN ground state, with core levels and field gradients, in VASP, 2 runs (179 to 180 atoms): 483 to 622 s each on 16 vCPUs (AMD EPYC, Intel Xeon).", "single points with a core hole in r²SCAN, then LAK, then HSE06, in VASP, 2 runs (179 atoms): 3,422 to 3,504 s each on 16 vCPUs (Intel Xeon).", "LAK ground state, with core levels and field gradients, in VASP (179 atoms): 641 s on 16 vCPUs (Intel Xeon).", "HSE06 ground state, with core levels and field gradients, in VASP (179 atoms): 2,980 s on 16 vCPUs (AMD EPYC)."]}